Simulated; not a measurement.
{"formula": "Ca2Au2Al3", "space_group": "C2/m", "property": "Mössbauer parameters", "of": {"nucleus": "197Au"}, "method": {"name": "r²SCAN", "program": "dft", "known_error": "Those of linear gold(I) were 11 to 38% too small, and those of square-planar gold(III) up to 1.9 mm/s off, most of all where the measured one is near zero."}, "notes": ["Spin–orbit coupling is left out, which can move the gradients at and beside Au. In our tests it moved some heavy elements' by next to nothing, and Bi's in Bi₂Se₃ by over half.", "The line was fitted to shifts from −1.47 to +2.45 mm/s, so one outside that range may be further off."], "values": {"sites": {"Au": {"isomer_shift_mm_per_s": null, "quadrupole_splitting_mm_per_s": -1.18, "Vzz_1e21_V_per_m2": -10.9, "asymmetry": 0.33, "Vzz_axis": "along b"}}}, "structure": {"cell": {"a": 10.718, "b": 4.313, "c": 7.151, "beta": 117.61}, "sites": [["Ca", "4i", 0.3546, 0, 0.2232], ["Au", "4i", 0.3625, 0, 0.7792], ["Al", "2a", 0, 0, 0], ["Al", "4i", 0.1271, 0, 0.4359]], "relaxed_in": "r²SCAN", "starting_structure": "a calculated one from the Alexandria database"}, "ground_state": {"method": "r²SCAN", "program": "dft", "energy_above_hull_meV_per_atom": 67, "magnetic_order": "none"}, "notes_on_the_results": {"notes": ["The parameters are for atoms at rest. Velocities are for the γ ray of 77.3 keV. The splitting has the sign of eQVzz, for the ground level's tabulated quadrupole moment Q of +547 mb (Stone, IAEA, INDC(NDS)-0833, 2021).", "At Au the isomer shift comes out as +4.89 mm/s.", "By Löwdin's projections in the DFT code, Au's d orbitals hold 9.56 electrons, and dxy + dx²−y² − (dxz + dyz)/2 − dz² is +0.03, with z along the axis of Vzz. These counts move charge from anions to cations, so they compare only between sites with like neighbours, and to about 0.03 electron. A positive imbalance makes Vzz more positive, but uneven p orbitals, which aren't counted, often outweigh it.", "The isomer shift is against a source in Pt, from the density at the nucleus by a straight line that is fitted to the measured shifts of 12 sites. It misses those by nearly a fifth of their range, so the shift isn't given as a value."]}, "run_times": {"this_property": ["r²SCAN single point with electric field gradients (7 atoms, 2,800 k-points): 82 s on 4 vCPUs (Intel Xeon).", "r²SCAN single point with electric field gradients on a coarser k-mesh as a check (7 atoms, 1,323 k-points): 50 s on 4 vCPUs (Intel Xeon).", "r²SCAN single point (7 atoms, 672 k-points): 10 s on 16 vCPUs (AMD EPYC).", "Together these used 11 vCPU-minutes."]}}